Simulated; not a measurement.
{"formula": "C14H12N4O4", "space_group": "P-1", "property": "band gap", "method": {"name": "HSE06, without phonons or spin–orbit coupling, but for the values that name the coupling", "program": "dft", "known_error": ""}, "notes": ["HSE06's band edges were sought on its k-mesh, at points where the ground state's bands lie at or near their edges, and where its own levels pointed to a narrower gap. So a place that symmetry doesn't fix is usually taken from those bands, and is only rough.", "Coordinates of k are in the reciprocal axes of the conventional cell."], "structure": {"cell": {"a": 7.803, "b": 8.444, "c": 10.63, "alpha": 94.93, "beta": 104.65, "gamma": 103.64}, "sites": [["C", "2i", 0.0177, 0.2577, 0.3581], ["C", "2i", 0.0292, 0.8251, 0.3154], ["C", "2i", 0.0435, 0.2791, 0.4973], ["C", "2i", 0.1226, 0.3723, 0.1804], ["C", "2i", 0.1371, 0.3832, 0.3155], ["C", "2i", 0.1471, 0.2813, 0.7707], ["C", "2i", 0.1746, 0.4095, 0.5847], ["C", "2i", 0.1683, 0.9686, 0.1571], ["C", "2i", 0.2331, 0.9524, 0.5045], ["C", "2i", 0.268, 0.5185, 0.4046], ["C", "2i", 0.2882, 0.5339, 0.5395], ["C", "2i", 0.2893, 0.0162, 0.4042], ["C", "2i", 0.3814, 0.6385, 0.3547], ["C", "2i", 0.4113, 0.7232, 0.9608], ["H", "2i", 0.0732, 0.0424, 0.124], ["H", "2i", 0.1389, 0.3181, 0.8693], ["H", "2i", 0.1289, 0.8525, 0.0903], ["H", "2i", 0.2555, 0.2175, 0.7757], ["H", "2i", 0.2915, 0.9797, 0.6092], ["H", "2i", 0.3079, 0.0366, 0.1628], ["H", "2i", 0.279, 0.6422, 0.9601], ["H", "2i", 0.2851, 0.8222, 0.811], ["H", "2i", 0.3983, 0.684, 0.7113], ["H", "2i", 0.4073, 0.1137, 0.4054], ["H", "2i", 0.4558, 0.8225, 0.0448], ["H", "2i", 0.4874, 0.348, 0.0286], ["O", "2i", 0.1022, 0.864, 0.7207], ["O", "2i", 0.1949, 0.4302, 0.7161], ["O", "2i", 0.4014, 0.7894, 0.8408], ["O", "2i", 0.4154, 0.6606, 0.6207], ["N", "2i", 0.0693, 0.8325, 0.4468], ["N", "2i", 0.1118, 0.363, 0.069], ["N", "2i", 0.1628, 0.9341, 0.2881], ["N", "2i", 0.4705, 0.735, 0.3098]], "relaxed_in": "r²SCAN+rVV10", "starting_structure": "a measured one from the Crystallography Open Database"}, "values": {"band_gap_eV": 2.48, "gap_type": "indirect", "valence_top_at": "zone-boundary point k = (−0.5, 0.5, 0.5)", "conduction_bottom_at": "zone-boundary point k = (0, 0, 0.5)", "least_direct_gap_eV": 2.55, "least_direct_gap_at": "near k = (−0.31, 0.17, 0.48)", "band_gap_with_spin_orbit_eV": 2.48}, "ground_state": {"method": "r²SCAN+rVV10", "program": "dft", "energy_above_hull_meV_per_atom": 306, "band_gap_eV": 1.81, "magnetic_order": "none"}, "notes_on_the_results": {"notes": ["Spin–orbit coupling doesn't change the gap in r²SCAN on this structure, and so is taken not to change HSE06's."]}, "run_times": {"this_property": ["HSE06 single point with band energies (68 atoms, 18 k-points, bands at 7 k-points): 68 s on 32 vCPUs (Intel Xeon).", "r²SCAN single point, 2 runs (68 atoms): 16 s (18 k-points) and 69 s (72 k-points) on 16 vCPUs (Intel Xeon).", "r²SCAN single point with band energies, 3 runs (68 atoms, 18 k-points): from 23 s (bands at 30 k-points) to 57 s (bands at 78 k-points) on 16 vCPUs (Intel Xeon), summing to 1.9 min.", "r²SCAN+SOC single point with band energies (68 atoms, 18 k-points, with a search for the band edges over many further k-points): 51 s on 16 vCPUs (Intel Xeon).", "Together these used 1.7 vCPU-hours.", "Of these, the runs added for a study of the band edges with spin–orbit coupling (methods run: r²SCAN, r²SCAN+SOC) used 67 vCPU-minutes.", "A calculation may also rest on runs that weren't added for it."]}}